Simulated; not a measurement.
{"formula": "Na3Sb", "space_group": "P6_3/mmc", "property": "relaxed structure and ground state", "method": {"name": "revPBE+D3", "program": "dft", "in_general": "The crystal is relaxed with density functional theory in a plane-wave PAW code, using revPBE+D3, with spin. That is revPBE, a GGA functional, with the D3(BJ) correction for dispersion forces. DFT starts from a learned potential's guess (PET-MAD or PET-OMat) where that lies near the starting structure, and from the starting structure too where the guess goes far. A few collinear magnetic orders are tried wherever a moment survives, and the relaxation keeps the starting symmetry unless such an order lowers it. All this is at 0 K, for perfectly ordered crystals, without zero-point energy, spin–orbit coupling or a Hubbard U."}, "values": {"volume_Å3_per_atom": 27.35, "density_g_per_cm3": 2.9, "formation_energy_eV_per_atom": -0.452, "band_gap_eV": 0.71, "least_direct_gap_eV": 0.71, "magnetic_order": "none"}, "structure": {"cell": {"a": 5.228, "c": 9.243}, "sites": [["Na", "2b", 0, 0, 0.25], ["Na", "4f", "1/3", "2/3", 0.5831], ["Sb", "2c", "1/3", "2/3", 0.25]], "relaxed_in": "revPBE+D3", "starting_structure": "a measured one from the Crystallography Open Database", "before_relaxation": {"space_group": "P6_3/mmc", "cell": {"a": 5.355, "c": 9.496}, "sites": [["Na", "2b", 0, 0, 0.25], ["Na", "4f", "1/3", "2/3", 0.583], ["Sb", "2c", "1/3", "2/3", 0.25]]}}, "measured": ["Measured at an unlisted temperature: a = 5.355 Å and c = 9.496 Å (Zeitschrift für Physikalische Chemie, Abteilung B: Chemie der Elementarprozesse, Aufbau der Materie 37, 323, 1937; COD 1010292). Cells that old were often given in kX units, and so may be 0.2% too short. The relaxed volume is 7.2% smaller. In the measured cell, the relaxed fractional coordinates put every atom within 0.01 Å of its measured place."], "notes_on_the_results": {"notes": ["Relaxed Na₃Sb: space group P6_3/mmc, 8 atoms in the primitive cell, 27.35 Å³ per atom, 2.90 g/cm³", "Neighbours: Na1 has 3 Sb at 3.02 Å and 6 Na at 3.39 Å. Na2 has 4 Sb (1 at 3.08 and 3 at 3.39 Å) and 7 Na (1 at 3.09 and 6 at 3.39 Å). Sb has 11 Na (3 at 3.02, 2 at 3.08 and 6 at 3.39 Å).", "Formation energy: −0.452 eV per atom, from bcc Na (space group Im-3m) and rhombohedral Sb (space group R-3m).", "Magnetism: no moments survive from a start with parallel spins.", "Band gap (revPBE+D3): 0.71 eV, direct, at Γ."]}, "run_times": {"this_calculation": ["revPBE+D3 single point, 2 runs (8 atoms): 6 s (75 k-points, spin-polarised) and 6 s (196 k-points) on 4 vCPUs (Intel Xeon).", "revPBE+D3 relaxation (8 atoms, 108 k-points, 5 steps): 7 s on 4 vCPUs (Intel Xeon).", "revPBE+D3 single point with band energies, 2 runs (8 atoms, 144 k-points): 5 s (bands at 3 k-points) and 8 s (bands at 64 k-points) on 4 vCPUs (Intel Xeon).", "s-dftd3, D3 dispersion energies at several volumes (8 atoms): 2 s on 4 vCPUs (AMD EPYC).", "Together these used 2.3 vCPU-minutes."]}}